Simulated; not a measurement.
{"formula": "LaF3", "space_group": "P6_3cm", "property": "spontaneous polarisation and its reversal", "method": {"name": "r²SCAN, by the Berry phase along a path from a relaxed non-polar structure, at 0 K", "program": "The DFT code, with our own scripts for that structure, the path, the branch and the barrier", "known_error": "In our tests on 22 ferroelectric phases, the polarisation at 0 K was typically 28% from the one measured at finite temperature and usually too high, by half or more in all five with barriers under 5 meV per atom. At worst it was 6.6 times the measured one in SrBi₂Ta₂O₉ and 3.5 times in Sn₂P₂S₆, or 1.9 and 2.3 times other published values, which we took up only after seeing those misses. No measurement tests the barrier or the field."}, "notes": ["The polarisation is the change from the reference, a non-polar structure halfway to the reversed crystal, on the one branch that the Berry phase follows over 6 points of a path from there to the crystal, which are interpolated and not relaxed. It is the charge that this route carries, and one that moves other atoms, or turns whole molecules, can give another size or the opposite sign.", "The reference was relaxed with its symmetry held, and is given with its own axes, origin and order of sites.", "The shifts of the crystal's sites run from the reference to the crystal, and are measured from the mean of the F atoms.", "Of four far references that were found, DFT was given only the one that a learned potential, PET-OMat, chose after relaxing each itself. No value here is the potential's.", "References were sought only in the crystal's primitive cell. An antipolar order that needs a larger cell wasn't tried, and could lie far lower, even below the crystal.", "The remaining notes are on the crystal's structure and ground state.", "The gap of a halide in r²SCAN is typically 25 to 35% too narrow, by our tests."], "caution": "Some of these results are doubtful; see the notes after them.", "structure": {"cell": {"a": 7.179, "c": 7.348}, "sites": [["La", "6c", 0.3267, 0, 0], ["F", "2a", 0, 0, 0.0716], ["F", "4b", "1/3", "2/3", 0.4537], ["F", "6c", 0.2802, 0, 0.3312], ["F", "6c", 0.3755, 0, 0.6686]], "relaxed_in": "r²SCAN", "starting_structure": "a calculated one from the Materials Project"}, "values": {"spontaneous_polarisation_μC_per_cm2": 0.6, "switching_barrier_upper_bound_meV_per_atom": 0.3, "polar_well_depth_upper_bound_meV_per_atom": -0.3, "ideal_switching_field_upper_bound_MV_per_cm": null, "its_components_along_the_axes_μC_per_cm2": {"c": 0.6}, "quanta_between_branches_μC_per_cm2": {"c": 35.9}, "shifts_along_the_polarisation_Å": {"La": 0.02, "F1": 0.05, "F2": -0.07, "F3": 0.02, "F4": 0.02}, "reference_band_gap_eV": 7.06, "reference_energy_above_the_crystal_meV_per_atom": -0.3, "reference_structure": {"space_group": "P-3c1", "cell": {"a": 7.184, "c": 7.349}, "sites": [["La", "6f", 0.3419, 0, 0.25], ["F", "2a", 0, 0, 0.25], ["F", "4d", "1/3", "2/3", 0.1825], ["F", "12g", 0.0563, 0.3679, 0.9187]]}}, "ground_state": {"method": "r²SCAN", "program": "dft", "energy_above_hull_meV_per_atom": 0, "magnetic_order": "none"}, "notes_on_the_results": {"notes": ["The energy hardly changes along the path, so the calculation can't tell whether the crystal is polar at all.", "No switching field is given, since the polarisation is under 1 μC/cm².", "The path has a gap at every point that was calculated.", "Another reference, in space group P6_3/mmc, lies 18.7 meV per atom above the crystal. Its unrelaxed path's barrier is 18.7 meV per atom. It gives the same polarisation.", "The search went on to far references, which take a large shear, or a shift of over 1.2 Å for some atom or 0.56 Å as a root mean square, but any that DFT was given couldn't be relaxed, or changed too far as it relaxed."]}, "run_times": {"this_property": ["r²SCAN relaxation, 5 runs (24 atoms): from 6 s (36 k-points, 5 steps) to 51 s (48 k-points, 15 steps) on 16 vCPUs (AMD EPYC), summing to 1.7 min.", "r²SCAN single point, 3 runs: from 7 s (8 atoms, 405 k-points) to 21 s (24 atoms, 135 k-points) on 4 vCPUs, summing to 41 s.", "r²SCAN single point with band energies (24 atoms, 36 k-points, bands at 39 k-points): 8 s on 16 vCPUs (AMD EPYC).", "r²SCAN single point with band energies, 3 runs: from 6 s (8 atoms, 108 k-points, bands at 12 k-points) to 21 s (24 atoms, 36 k-points, bands at 3 k-points) on 4 vCPUs, summing to 42 s.", "r²SCAN single point with Berry-phase polarisation, 11 runs (24 atoms, 4×4×4 k-mesh): 12 to 32 s each on 4 vCPUs, summing to 3.8 min.", "The learned potential PET-OMat, screening of polarisation-switching paths (24 atoms, 4 paths): 30 s on 4 vCPUs (AMD EPYC).", "Together these used 52 vCPU-minutes."]}}